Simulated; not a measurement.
{"formula": "SrZrO3", "space_group": "Pnma", "property": "relaxed structure and ground state", "method": {"name": "revPBE+D3", "program": "dft", "in_general": "The crystal is relaxed with density functional theory in a plane-wave PAW code, using revPBE+D3, with spin. That is revPBE, a GGA functional, with the D3(BJ) correction for dispersion forces. DFT starts from a learned potential's guess (PET-MAD or PET-OMat) where that lies near the starting structure, and from the starting structure too where the guess goes far. A few collinear magnetic orders are tried wherever a moment survives, and the relaxation keeps the starting symmetry unless such an order lowers it. All this is at 0 K, for perfectly ordered crystals, without zero-point energy, spin–orbit coupling or a Hubbard U."}, "structure": {"cell": {"a": 5.84, "b": 8.208, "c": 5.79}, "sites": [["Sr", "4c", 0.031, 0.25, 0.4934], ["Zr", "4a", 0, 0, 0], ["O", "4c", 0.481, 0.25, 0.5769], ["O", "8d", 0.2131, 0.5404, 0.7129]], "relaxed_in": "revPBE+D3", "starting_structure": "a measured one from the Crystallography Open Database", "before_relaxation": {"space_group": "Pnma", "cell": {"a": 5.811, "b": 8.196, "c": 5.791}, "sites": [["Sr", "4c", 0.0242, 0.25, 0.496], ["Zr", "4a", 0, 0, 0], ["O", "4c", 0.488, 0.25, 0.589], ["O", "8d", 0.208, 0.525, 0.7197]]}}, "values": {"volume_Å3_per_atom": 13.88, "density_g_per_cm3": 5.43, "formation_energy_eV_per_atom": -3.302, "band_gap_eV": 3.81, "least_direct_gap_eV": 3.84, "magnetic_order": "none"}, "measured": ["Measured at an unlisted temperature: a = 5.811 Å, b = 8.196 Å and c = 5.791 Å (Cavalcante et al., Solid State Sciences 9, 1020, 2007; COD 1528398). The relaxed volume is 0.6% larger. In the measured cell, the relaxed fractional coordinates put every atom within 0.14 Å of its measured place."], "notes_on_the_results": {"notes": ["Relaxed SrZrO₃: space group Pnma, 20 atoms in the primitive cell, 13.88 Å³ per atom, 5.43 g/cm³", "Neighbours: Sr has 10 O at 2.51 to 3.32 Å [2 more O at 3.47 Å]. Zr has 6 O (4 at 2.10 and 2 at 2.11 Å) [ZrO₆ octahedron]. O1 has 2 Zr at 2.10 Å (155° apart) and 4 Sr (2 at 2.51 to 2.67 and 2 at 3.25 to 3.32 Å). O2 has 2 Zr at 2.10 and 2.11 Å (155° apart) and 3 Sr (1 at 2.53, 1 at 2.80 and 1 at 2.90 Å). The shortest Sr–Zr distance is 3.42 Å.", "Formation energy: −3.302 eV per atom, from fcc Sr (space group Fm-3m), hcp Zr (space group P6_3/mmc) and O₂ molecules.", "Magnetism: no moments survive from a start with parallel spins.", "Band gap (revPBE+D3): 3.81 eV, indirect, from a point near k = (0.4, 0.15, 0.47) to Γ. The least direct gap is 3.84 eV, at Γ. Here k is in the reciprocal axes of the conventional cell."]}, "run_times": {"this_calculation": ["revPBE+D3 single point, 2 runs (20 atoms): 11 s (150 k-points) and 27 s (36 k-points, spin-polarised) on 4 vCPUs.", "revPBE+D3 relaxation (20 atoms, 36 k-points, 4 steps): 17 s on 4 vCPUs (Intel Xeon).", "revPBE+D3 single point with band energies (20 atoms, 36 k-points, bands at 73 k-points): 11 s on 16 vCPUs (AMD EPYC).", "revPBE+D3 single point with band energies, 2 runs (20 atoms, 36 k-points): 8 s (bands at 20 k-points) and 10 s (bands at 33 k-points) on 4 vCPUs (AMD EPYC).", "s-dftd3, D3 dispersion energies at several volumes (20 atoms): 1 s on 4 vCPUs (AMD EPYC).", "Together these used 7.9 vCPU-minutes."]}}